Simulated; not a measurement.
{"material": "amorphous Sb₄₂Se₅₈", "nominal_atomic_percent": {"Sb": 42.0, "Se": 58.0}, "how_its_cells_were_made": "A learned potential (a NEP) cooled 6 melts of about 100 atoms (starting temperature 1200 K) at 0.7 to 2.1 K/ps, under 0.3 GPa, and another, PET-MAD, annealed them. VASP, in r²SCAN+rVV10 without spin, then relaxed each glass's atoms and volume at 0 K. The melts were cooled under a load, which was chosen to bring six trial glasses near their measured densities. So fast a quench leaves more disorder than a real glass has, and the composition may really crystallise or unmix.", "remarks": ["Some of these results are doubtful; see the notes after them."], "cell": "Number 2 of 5. One cell's values scatter about the glass's.", "atoms_in_the_cell": {"Sb": 42, "Se": 58}, "structure": {"method": "A learned potential's quench, last relaxed in r²SCAN+rVV10 by our DFT code.", "cubic_cell_side_angstrom": 14.544, "positions_angstrom": {"Sb": [[3.0, 10.31, 6.04], [13.54, 13.69, 13.29], [9.51, 4.26, 3.29], [1.17, 13.7, 10.03], [8.92, 12.54, 14.04], [12.88, 3.14, 13.93], [7.6, 8.23, 1.49], [7.21, 6.68, 12.55], [10.72, 1.46, 6.66], [10.04, 5.43, 5.98], [8.19, 1.66, 9.8], [4.56, 7.21, 3.32], [10.29, 10.63, 3.74], [4.69, 11.77, 9.59], [12.53, 10.28, 14.29], [3.08, 6.57, 12.46], [6.23, 10.42, 13.06], [12.64, 0.32, 2.97], [7.27, 0.94, 2.08], [7.94, 13.36, 4.91], [9.77, 6.26, 9.6], [13.4, 4.76, 6.76], [14.03, 4.15, 2.93], [0.86, 9.67, 2.39], [6.12, 4.79, 5.83], [1.33, 7.43, 4.24], [3.0, 3.34, 8.61], [4.84, 2.31, 11.63], [14.25, 7.03, 0.03], [2.54, 4.88, 6.08], [5.56, 1.0, 7.31], [7.05, 9.81, 6.74], [2.21, 3.28, 0.0], [12.54, 11.01, 10.12], [9.26, 3.24, 13.26], [11.16, 10.21, 7.45], [2.91, 8.0, 8.87], [2.34, 0.31, 2.67], [14.02, 12.14, 5.06], [4.33, 13.88, 13.92], [11.81, 0.35, 10.1], [13.82, 6.81, 10.48]], "Se": [[7.8, 2.49, 4.13], [12.86, 8.75, 1.88], [3.98, 1.89, 1.36], [7.6, 10.83, 4.27], [4.68, 6.91, 6.32], [5.59, 12.02, 6.94], [1.75, 5.21, 1.76], [10.62, 8.6, 5.23], [11.35, 4.21, 12.1], [2.21, 11.5, 8.89], [5.7, 14.14, 3.59], [2.59, 12.87, 1.05], [12.23, 5.03, 1.14], [0.63, 5.69, 8.46], [0.81, 5.32, 12.44], [12.43, 2.36, 8.43], [8.83, 10.65, 8.43], [5.16, 8.06, 0.75], [9.07, 3.39, 7.26], [9.24, 13.83, 2.65], [3.93, 11.53, 12.61], [13.88, 0.19, 5.27], [6.74, 11.72, 0.71], [8.25, 6.71, 7.51], [7.82, 12.02, 11.74], [3.03, 0.93, 7.34], [8.68, 6.28, 0.11], [1.56, 9.03, 14.54], [0.68, 12.15, 12.02], [5.93, 0.3, 9.88], [7.14, 7.09, 3.81], [13.89, 1.13, 11.62], [9.33, 14.35, 8.38], [0.63, 9.06, 6.12], [13.46, 6.39, 4.37], [10.78, 12.4, 5.57], [4.34, 4.49, 13.58], [13.37, 12.38, 2.49], [5.12, 9.22, 9.79], [11.46, 12.61, 11.94], [9.97, 10.2, 0.02], [11.23, 1.37, 0.18], [4.21, 3.64, 4.5], [5.63, 3.54, 8.24], [4.01, 5.92, 10.08], [3.84, 9.74, 3.57], [11.8, 7.66, 8.59], [12.46, 8.09, 12.84], [13.38, 13.05, 8.69], [2.06, 12.55, 5.15], [2.84, 0.78, 12.31], [1.06, 8.7, 10.68], [9.24, 0.92, 12.03], [0.54, 3.08, 5.78], [8.8, 8.13, 11.08], [0.16, 1.34, 1.49], [7.67, 4.4, 11.37], [11.63, 3.12, 4.33]]}}, "density": {"method": "The volume that VASP's r²SCAN+rVV10 gave after the learned potential's quench.", "known_error": "It was about 4% under the measured density in 32 chalcogenide glasses and films.", "g_per_cm3": 5.23}, "thermal_conductivity": {"method": "Calculated by the harmonic theory of Allen and Feldman, in r²SCAN+rVV10 without spin, by our plane-wave PAW DFT code. That relaxed the cell's atoms again at its volume, to 0.003 eV/Å, and found its force constants by perturbation theory, at 300 eV and Γ. They were interpolated to 4×4×4 wavevectors, with the long-ranged forces of the Born charges. A mode's diffusivity sums its couplings to the others by the heat flux, and we gave that sum's delta function a Gaussian's standard deviation of 0.32 meV, which is four spacings of the lower half of the modes. The modes have Bose–Einstein statistics, and the structure is frozen at every temperature. Anharmonicity, the long free paths of sound waves, any electrons' heat and a film's interfaces are left out.", "known_error": "It usually reads low, and it failed its check on changes. For about 35 chalcogenide glasses and films at room temperature, it gave a median of about 0.75 of the measured value, and 0.6 to 1.15 for eight in ten. Most bulk selenides read about 0.7, as did Ge₂Sb₂Te₅, the best-measured film, while one laboratory's films and two Te-rich glasses mostly read high. It followed the changes among bulk Ge–Ga–Se glasses, but among like tellurides it did worse than assuming none. Other temperatures are unchecked, and many such glasses soften or crystallise below 600 K.", "at_300_k_w_per_m_k": 0.183, "along_x_y_and_z_at_300_k_w_per_m_k": [0.175, 0.186, 0.187], "by_temperature_w_per_m_k": {"100 K": 0.162, "150 K": 0.174, "200 K": 0.179, "250 K": 0.181, "300 K": 0.183, "400 K": 0.184, "500 K": 0.185, "600 K": 0.185}}, "dielectric_response": {"method": "Perturbation theory in r²SCAN+rVV10 by our DFT code, on one shifted k-point, with the ions' part from the harmonic modes at Γ. One soft mode can dominate that part in a cell.", "known_error": "These weren't checked against measurements, and defect levels in a quenched cell's gap can inflate them. In 99 chalcogenide cells the electronic constant was a median 6% above that of a method in VASP, and the static one 9%. In this cell, the program warned that the k-points may be too few for this response.", "electronic_dielectric_constant": 11.8, "static_dielectric_constant": 50.2, "mean_born_charges_e": {"Sb": 3.09, "Se": -2.24}}, "notes_on_the_results": {"remarks": ["3 of the 6 melts showed Bragg peaks at first, and ended amorphous only when cooled again, faster.", "1 of the 6 melts ended with crystallites or stacked layers, and is left out."]}, "run_times": ["r²SCAN+rVV10 relaxation, perturbation theory with a field and Allen–Feldman sums in our DFT code (100 atoms): 1,180 s on 16 vCPUs (AMD EPYC)."]}